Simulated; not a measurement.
{"formula": "ZrRh", "space_group": "Pnma", "property": "orbital make-up of the electronic states", "method": {"name": "r²SCAN, with Löwdin's projections of the states", "program": "our DFT code", "known_error": "In our tests on 61 crystals, our DFT code and VASP agreed within 0.05 eV on a centre and 1 point on a share nine times in ten, but another choice of orbitals often changes a share by 10 to 60% of itself, and typically moves a centre by 0.1 eV, or by 0.3 for an early metal's d and 0.7 for a metal's p."}, "notes": ["Our DFT code projects the states on free atoms' orbitals, made orthogonal by Löwdin's method, and our own script averages over energy, so counts and shares are approximate.", "A shell's centre is the mean energy of the middle 80% of its filled states, over all its element's atoms, and its marks are the means around their 10% and 90% points. Its count includes its share of the bonds, so a formally empty shell has one too.", "Energies are from the Fermi level, and states are counted down to −12 eV, or −17 for Zr 4d. A shell may have gaps between its marks, so its centre is a mean and needn't be a level. Weight in a distant band can pull a mark far out, and the centre too.", "Densities of states are of both spins, and are converged to about 5%, except beside narrow peaks and in dips. Those at the Fermi level are averaged over about 0.1 eV, so beside a steep edge they take in its tail.", "The rest of the states lies in shells that aren't named, such as most elements' outer s, or in no orbital, as between the atoms. Most metals' empty p shells aren't projected on, so their neighbours' counts and shares take in part of that weight."], "values": {"filled_shells": {"Zr 4d": {"electrons_per_atom": 2.9, "centre_eV": -2.64, "lower_mark_eV": -4.5, "upper_mark_eV": -0.5}, "Rh 4d": {"electrons_per_atom": 8.3, "centre_eV": -3.0, "lower_mark_eV": -4.4, "upper_mark_eV": -1.6}}, "states_at_the_fermi_level_per_eV_per_atom": 0.41, "mean_states_per_eV_per_atom_in_ranges_from_the_fermi_level": {"−1.5 to 0 eV": 0.61, "−0.3 to 0 eV": 0.47, "0 to 0.3 eV": 0.6, "0 to 1.5 eV": 0.74}, "shares_at_the_fermi_level_percent": {"Zr 4d": 60, "Rh 4d": 19, "the rest": 21}, "states_at_the_fermi_level_per_eV_per_atom_of_its_element": {"Zr 4d": 0.49, "Rh 4d": 0.15}}, "structure": {"cell": {"a": 6.147, "b": 4.474, "c": 5.261}, "sites": [["Zr", "4c", 0.1763, 0.25, 0.141], ["Rh", "4c", 0.0466, 0.25, 0.6701]], "relaxed_in": "r²SCAN", "starting_structure": "a calculated one from the Materials Project"}, "ground_state": {"method": "r²SCAN", "program": "our DFT code", "energy_above_hull_meV_per_atom": 0, "magnetic_order": "none"}, "notes_on_the_results": {"notes": ["Within 1.5 eV of the Fermi level the density of states, per eV and atom and averaged over about 0.1 eV, is highest (1.16) at +1.10 eV. It stays above half of that from +0.18 to +1.33 eV. Within 1.5 eV of the Fermi level it is lowest (0.41) at +0.05 eV."]}, "run_times": {"this_property": ["Our DFT code, r²SCAN single point with density of states (8 atoms, 336 k-points, 2,145-point k-mesh for the density of states): 27 s on 16 vCPUs (Intel Xeon)."]}}